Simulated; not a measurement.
{"formula": "Ta2O5", "space_group": "Cm", "property": "point defect", "of": {"defect": "Mo on Ta's site", "site": ["Ta", "2a", 0.4796, 0, 0.4523]}, "method": {"name": "r²SCAN supercell at one k-point, searched from several starting structures in PBEsol, corrected for its size, and set against HSE06's band edges", "program": "VASP 6.6.1, with our DFT code for the band edges and the permittivity, and pydefect 0.10.1 for the correction"}, "notes": ["Where Mo has a partly filled d or f shell, its levels are less sure, since r²SCAN misplaces such a shell.", "O₂ is taken as no richer than at 1000 K and 1 bar, and all else is at 0 K.", "Each charge's spin was chosen at a k-point that splits degenerate levels, and in PBEsol unless another came close there, so a higher one may be the true one. Only the nearest neighbours are listed, so longer bonds may be left out. In such a compound of Ta, HSE06's gap may be too wide as well as too narrow, and the levels' depths err with it. The edges' error also passes into the formation energies of charged states, and of those with a shallow or localised carrier.", "The remaining notes are on the crystal's structure and ground state.", "In a wide-gap oxide of Ti, V, Nb, Ta, Mo or W, the gap in r²SCAN is typically 0 to 15% below the measured edge of absorption, by our tests."], "caution": "Some of these results are doubtful; see the notes after them.", "values": {"host_band_gap_eV": 4.64, "stable_charges": [1, 0, -2, -3], "further_charges_may_be_stable": true, "transition_levels": [{"charges": "+1/0", "above_valence_band_eV": 3.06, "below_conduction_band_eV": 1.58}, {"charges": "0/-2", "above_valence_band_eV": 3.53, "below_conduction_band_eV": 1.1}, {"charges": "-2/-3", "above_valence_band_eV": 4.06, "below_conduction_band_eV": 0.58}], "formation_energy_with_fermi_level_at_valence_band_top_eV": {"+1": 0.04, "0": 3.1, "-1": 6.64, "-2": 10.16, "-3": 14.22}, "formation_energy_with_fermi_level_in_mid_gap_eV": 2.36, "growth_for_these_energies": {"favours_the_defect": "most", "chemical_potentials_from_elements_at_0_K_eV": {"Mo": -3.15, "Ta": -3.83}, "in_equilibrium_with": ["solid Ta₁₂O₂₉ (structure by analogy)", "solid Ta₁₂MoO₃₃ from the Materials Project"]}, "unpaired_electrons": {"+1": 0, "0": 1, "-2": 1, "-3": 2}, "capture_of_a_carrier": {"charge_before": 0, "captures": "hole", "zero_phonon_line_eV": 3.06, "relaxation_energy_eV": 1.02, "mean_phonon_energy_meV": 72, "huang_rhys_factor": 14.2, "classical_barrier_to_nonradiative_capture_eV": 1.03, "emission_peak_if_radiative_eV": 2.04, "emission_width_at_300_K_eV": 0.68}}, "structure": {"cell": {"a": 12.646, "b": 6.989, "c": 7.149, "beta": 121.84}, "sites": [["Ta", "2a", 0, 0, 0], ["Ta", "2a", 0.0483, 0, 0.5536], ["Ta", "2a", 0.4796, 0, 0.4523], ["Ta", "2a", 0.5438, 0, 0.0457], ["Ta", "4b", 0.2739, 0.2641, 0.0405], ["O", "2a", 0.0739, 0, 0.3191], ["O", "2a", 0.3158, 0, 0.161], ["O", "2a", 0.5091, 0, 0.7393], ["O", "2a", 0.5946, 0, 0.3662], ["O", "2a", 0.7285, 0, 0.1449], ["O", "2a", 0.8262, 0, 0.9457], ["O", "2a", 0.9562, 0, 0.7042], ["O", "4b", 0.1249, 0.208, 0.0603], ["O", "4b", 0.165, 0.1949, 0.737], ["O", "4b", 0.4238, 0.2005, 0.9943], ["O", "4b", 0.4255, 0.269, 0.3751]], "relaxed_in": "r²SCAN", "starting_structure": "a calculated one from the Materials Project"}, "ground_state": {"method": "r²SCAN", "program": "our DFT code", "energy_above_hull_meV_per_atom": 56, "magnetic_order": "none"}, "notes_on_the_results": {"notes": ["Charges from +1 to −3 were calculated, in a supercell of 84 atoms whose images lie 10.0 Å apart. There, at one mean-value k-point, away from Γ, VASP relaxed 25 defect structures with PBEsol, and then, with r²SCAN, the best at each charge that the defect held. A relaxation stops, often at its first step in the second functional, once it is predicted to gain under 4 meV more in the first or 8 meV in the second, and that gain is counted. One that runs out of steps may have up to 50 meV left. The size correction (after Kumagai and Oba) uses a static permittivity of 22 to 33 by axis. Of three sites it is on the one that is lowest at a charge of +1, by 0.43 and 0.53 eV in PBEsol. Its other charges were started only there, and on another site its levels may differ. Of the five sites that Ta has, only three were calculated.", "Aligned by the mean electrostatic potential, HSE06's valence-band top lies 0.70 eV below r²SCAN's, and its conduction-band bottom 0.36 eV above r²SCAN's, whose gap is 3.57 eV with the supercell's settings. These values leave out spin–orbit coupling, which narrows the ground state's gap by 0.04 eV. Unless it is said below, a deep level stays put while those edges move, so its depth changes by that edge's shift.", "The level (0/−2) takes more than one electron at once, but there the charge −1 lies 0.01 eV higher, so near that a negative U isn't shown.", "At a charge of +1, it has 5 O at 1.74 to 1.99 Å, where Ta had 5 O at 1.85 to 2.02 Å. At a charge of 0, with one unpaired electron and 79% of the atoms' spin on one Mo, it has 5 O at 1.74 to 2.00 Å, where Ta had 5 O at 1.85 to 2.02 Å. At a charge of −2, with one unpaired electron and 76% of the atoms' spin on one Mo, it has 5 O at 1.90 to 2.21 Å, where Ta had 5 O at 1.85 to 2.02 Å (of which 1 O is now 4.12 Å away), and lies 0.6 Å off the site, and one O atom has moved 1.8 Å away from the defect's site. At a charge of −3, with two unpaired electrons and 76% of the atoms' spin on one Mo, it has 5 O at 1.99 to 2.20 Å, where Ta had 5 O at 1.85 to 2.02 Å (of which 1 O is now 4.17 Å away), and lies 0.7 Å off the site, and one O atom has moved 1.8 Å away from the defect's site.", "At a charge of 0 the defect can capture a hole from the valence-band top, which frees 3.06 eV. The atoms then move, by 2.6 amu^½ Å in mass-weighted distance, and give 1.02 eV to phonons, so the emission peaks at 2.04 eV. Of that relaxation, 0.33 eV is the correction for the cell's size, mostly for the ions' polarisation beyond it. The motion and its forces are only those within the cell. By the forces that set off that motion, the phonons' mean energy is 72 meV, and so the Huang–Rhys factor is 14. That makes the band 0.64 eV wide at half its height in the cold, and 0.68 eV at 300 K. The two states' parabolas cross 1.0 eV up, which is the classical barrier to capture without light. Any error in HSE06's gap passes into these energies. Stiff modes rule the phonons' mean energy, so the Huang–Rhys factor is a lower bound. This isn't the light of a transition within Mo's own d or f shells, which wasn't calculated. The hole is taken from its band's edge, though by this method it first traps itself in this crystal, by 0.72 eV, which would lower the zero-phonon line by as much. In our tests in GaN, this method's emission peaks were 0.15 to 0.9 eV too low.", "The remaining notes are on the crystal's structure and ground state.", "The crystal lies 56 meV per atom above another structure of this formula, one built by analogy with a form of Nb₂O₅, in space group C2/c.", "Another structure of this formula, one from the Materials Project in space group C2/m, lies 42 meV per atom below the crystal."], "on_the_method": {"known_error": "Twenty donors' levels were 0.15 eV from measured ones on average, but the seven deeper than 0.1 eV were 0.4 off and the worst 1.4; formation energies were 0.5 eV off for Schottky and Frenkel pairs, nearly all in halides, and a like calculation of neutral oxygen vacancies was 0.8 eV off."}}, "run_times": {"this_property": ["Our DFT code, r²SCAN single point (21 atoms, 48 k-points): 16 s on 4 vCPUs (AMD EPYC).", "Our DFT code, HSE06 single point with band energies (21 atoms, 3×3×3 k-mesh, bands at 6 k-points): 1.9 min on 16 vCPUs (AMD EPYC).", "Our DFT code, r²SCAN single point with band energies (21 atoms, 75 k-points, bands at 4 k-points): 26 s on 4 vCPUs (AMD EPYC).", "Our DFT code, r²SCAN DFPT Γ-point phonons, permittivity and Born charges with their ground state (21 atoms, 48 k-points, further k-points of its own for the field's response): 69 s on 16 vCPUs (AMD EPYC).", "pydefect, finite-size charge corrections, 31 runs: 2 to 4 s each on 4 vCPUs, summing to 85 s.", "Its runs, timed or not, include those on the perfect crystal, and any on an element, but not those behind its hull of competing phases."]}}